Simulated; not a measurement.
{"formula": "CaB4S7", "space_group": "Pmn2_1", "property": "point defect", "of": {"defect": "F on S's site", "site": ["S", "4b", 0.1232, 0.3328, 0.4668]}, "method": {"name": "r²SCAN supercell at one k-point, searched from several starting structures in PBEsol, corrected for its size, and set against HSE06's band edges", "program": "VASP 6.6.1, with our DFT code for the band edges and the permittivity, and pydefect 0.10.1 for the correction"}, "notes": ["The remaining notes are on the crystal's structure and ground state.", "The gap in r²SCAN is typically 20 to 30% too narrow, by our tests."], "caution": "Some of these results are doubtful; see the notes after them.", "values": {"host_band_gap_eV": 3.77, "stable_charges": [1, 0, -1], "transition_levels": [{"charges": "+1/0", "above_valence_band_eV": 2.79, "below_conduction_band_eV": 0.98}, {"charges": "0/-1", "above_valence_band_eV": 3.01, "below_conduction_band_eV": 0.76}], "formation_energy_with_fermi_level_at_valence_band_top_eV": {"+1": -0.42, "0": 2.37, "-1": 5.38}, "formation_energy_with_fermi_level_in_mid_gap_eV": 1.46, "growth_for_these_energies": {"favours_the_defect": "most", "chemical_potentials_from_elements_at_0_K_eV": {"F": -4.2, "S": -0.58}, "in_equilibrium_with": ["the phases into which the crystal would decompose, in its place", "solid B₂S₃ from our own calculations", "solid CaS from the Materials Project", "solid BS from our own calculations", "solid CaF₂ from the Materials Project"]}, "unpaired_electrons": {"+1": 0, "0": 1, "-1": 0}, "capture_of_a_carrier": {"charge_before": 0, "captures": "hole", "zero_phonon_line_eV": 2.79, "relaxation_energy_eV": 1.13, "mean_phonon_energy_meV": 43, "huang_rhys_factor": null, "classical_barrier_to_nonradiative_capture_eV": 0.62, "emission_peak_if_radiative_eV": 1.67, "emission_width_at_300_K_eV": 0.63}}, "structure": {"cell": {"a": 13.165, "b": 5.469, "c": 5.27}, "sites": [["Ca", "2a", 0, 0.1569, 0], ["B", "4b", 0.1228, 0.6694, 0.3721], ["B", "4b", 0.2475, 0.1744, 0.389], ["S", "2a", 0, 0.8238, 0.4878], ["S", "4b", 0.1232, 0.3328, 0.4668], ["S", "4b", 0.1255, 0.7124, 1.0106], ["S", "4b", 0.2402, 0.8385, 0.5111]], "relaxed_in": "r²SCAN", "starting_structure": "a calculated one from the Alexandria database"}, "ground_state": {"method": "r²SCAN", "program": "our DFT code", "energy_above_hull_meV_per_atom": 43, "magnetic_order": "none"}, "notes_on_the_results": {"notes": ["Charges from +1 to −1 were calculated, in a supercell of 96 atoms whose images lie 10.9 Å apart. There, at one mean-value k-point, away from Γ, VASP relaxed 14 defect structures with PBEsol, and then, with r²SCAN, the best at each charge that the defect held. A relaxation stops, often at its first step in the second functional, once it is predicted to gain under 4 meV more in the first or 8 meV in the second, and that gain is counted. One that runs out of steps may have up to 50 meV left. The size correction (after Kumagai and Oba) uses a static permittivity of 11.1 to 17.9 by axis. Of three sites it is on the one that is lowest at a charge of +1, by 0.05 and 0.91 eV in PBEsol. Its other charges were started only there, and on another site its levels may differ. Of the four sites that S has, only three were calculated.", "Aligned by the mean electrostatic potential, HSE06's valence-band top lies 0.44 eV below r²SCAN's, and its conduction-band bottom 0.23 eV above r²SCAN's, whose gap is 3.11 eV with the supercell's settings. Unless it is said below, a deep level stays put while those edges move, so its depth changes by that edge's shift.", "At a charge of +1, it has 1 B at 1.39 Å, where S had 2 B at 1.90 Å (of which 1 B is now 2.75 Å away), and lies 0.6 Å off the site. At a charge of 0, with one unpaired electron and 53% of the atoms' spin on one B, it has 1 B at 1.40 Å, where S had 2 B at 1.90 Å (of which 1 B is now 3.25 Å away), and lies 0.5 Å off the site, and one B atom has moved 1.0 Å away from the defect's site. At a charge of −1, it has 1 B at 1.40 Å, where S had 2 B at 1.90 Å (of which 1 B is now 3.61 Å away), and lies 0.5 Å off the site, and one B atom has moved 1.4 Å away from the defect's site.", "These energies put the crystal 43 meV per atom above its competing phases of other formulas, so it is taken as level with them, which narrows the chemical potentials' range or fixes them.", "At a charge of 0 the defect can capture a hole from the valence-band top, which frees 2.79 eV. The atoms then move, by 7.2 amu^½ Å in mass-weighted distance, and give 1.13 eV to phonons, so the emission peaks at 1.67 eV. Of that relaxation, 0.13 eV is the correction for the cell's size, mostly for the ions' polarisation beyond it. The motion and its forces are only those within the cell. By the forces that set off that motion, the phonons' mean energy is 43 meV, and so the Huang–Rhys factor is 26. That makes the band 0.52 eV wide at half its height in the cold, and 0.63 eV at 300 K. The two states' parabolas cross 0.62 eV up, which is the classical barrier to capture without light. Any error in HSE06's gap passes into these energies. Stiff modes rule the phonons' mean energy, and far softer ones the atoms' motion, so that Huang–Rhys factor can't be trusted. The hole is taken from its band's edge, though by this method it first traps itself in this crystal, by 0.28 eV, which would lower the zero-phonon line by as much. In our tests in GaN, this method's emission peaks were 0.15 to 0.9 eV too low.", "F₂ is taken as no richer than at 1000 K and 1 bar, and all else is at 0 K. With the Fermi level less than 0.42 eV above the valence-band top its energy is below zero, so it would form until it had pushed the Fermi level back.", "The charge 0 is stable by only 0.11 eV, which is within this method's error, so it may not be stable at all. Only the nearest neighbours are listed, so longer bonds may be left out. HSE06 often makes so wide a gap too narrow, by a few tenths of an eV or, in the widest, by over 2 eV, so levels may lie further from one edge or both than is given, and one just inside the true gap may be missed. The edges' error also passes into the formation energies of charged states, and of those with a shallow or localised carrier."], "on_the_method": {"known_error": "Twenty donors' levels were 0.15 eV from measured ones on average, but the seven deeper than 0.1 eV were 0.4 off and the worst 1.4; formation energies were 0.5 eV off for Schottky and Frenkel pairs, nearly all in halides, and a like calculation of neutral oxygen vacancies was 0.8 eV off."}}, "run_times": {"this_property": ["Our DFT code, r²SCAN single point (24 atoms, 36 k-points): 22 s on 4 vCPUs (Intel Xeon).", "Our DFT code, HSE06 single point with band energies (24 atoms, 18 k-points, bands at 6 k-points): 99 s on 16 vCPUs (AMD EPYC).", "Our DFT code, r²SCAN single point with band energies (24 atoms, 64 k-points, bands at 4 k-points): 52 s on 4 vCPUs (Intel Xeon).", "Our DFT code, r²SCAN DFPT Γ-point phonons, permittivity and Born charges with their ground state (24 atoms, 36 k-points, further k-points of its own for the field's response): 71 s on 16 vCPUs (AMD EPYC).", "Our DFT code, r²SCAN DFPT Γ-point phonons with their ground state (24 atoms, 100 k-points): 90 s on 16 vCPUs (AMD EPYC).", "pydefect, finite-size charge corrections, 15 runs: 3 to 4 s each on 4 vCPUs (AMD EPYC), summing to 52 s.", "Its runs, timed or not, include those on the perfect crystal, and any on an element, but not those behind its hull of competing phases."]}}